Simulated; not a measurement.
{"series": "dissociative adsorption, as the face changes (reaction: SiH₃Cl(g) → SiH₂Cl* + H*; crystal: Ge; cover of the other sites: H)", "what_changes": "the face", "about": "These values are gathered from the members' own records, and the series may have further members that aren't given here. A pair of members is compared in the methods that have both. The methods disagree on it if two put it in opposite orders, each by more than any stated margin, and it's otherwise too close to tell if one is within that margin. Signs are counted likewise. A percentage is null where the mean size is within the margin. Agreement between methods doesn't show that they're right.", "quantities": [{"quantity": "the barrier from the lowest earlier minimum on the surface to the saddle, in eV", "methods_and_checks": ["Plane-wave PAW DFT on slabs in the DFT code, with no zero-point terms. A learned potential proposed the structures, r²SCAN+rVV10 converged them, and any other method is a single point on those. This sort of step missed our check against measurements. Against 3 measured activation energies of hydrides' and HCl's sticking on Si(001) and Ge(001), with zero-point terms added and the lowest of our mechanisms for each, r²SCAN+rVV10 was off by 0.33 eV on average (98% of their mean size), and too low in each. On the same structures the error was 0.26 eV (77%) in HSE06-D3(BJ), 0.21 eV (62%) in rev-vdW-DF2, 0.19 eV (57%) in RPBE. An apparent activation energy of sticking is only a rough measure of the saddle's energy from the gas. RPBE has no dispersion term, so can put a state that dispersion binds, as it does a large adsorbed molecule, far too high. The methods' agreement is therefore also counted without it. A value “on a cluster” is a hybrid's on the slab, corrected to the named method on a cluster that is cut from it, and so isn't independent of that hybrid's."], "members": [{"member": "(001)-2×1, at the two atoms of one dimer (bare Ge and bare Ge)", "r²SCAN+rVV10": 0.4, "HSE06-D3(BJ)": 0.45, "rev-vdW-DF2": 0.59, "RPBE": 0.52, "ωB97M-V on a cluster": 0.68}, {"member": "(110), at two bonded surface atoms (bare Ge and bare Ge)", "r²SCAN+rVV10": 0.57, "CCSD(T) on a cluster": 0.73, "HSE06-D3(BJ)": 0.64, "rev-vdW-DF2": 0.75, "RPBE": 0.75, "ωB97M-V on a cluster": 0.76}], "agreement": {"margin": 0.03, "all methods but RPBE and ωB97M-V on a cluster and CCSD(T) on a cluster": {"on_each_member's_sign": {"agree": 2, "disagree": 0}, "on_each_pair's_order": {"agree": 1, "disagree": 0}}, "all methods": {"on_each_member's_sign": {"agree": 2, "disagree": 0}, "on_each_pair's_order": {"agree": 1, "disagree": 0}}, "HSE06-D3(BJ) against r²SCAN+rVV10": {"on_each_member's_sign": {"agree": 2, "disagree": 0}, "on_each_pair's_order": {"agree": 1, "disagree": 0}, "mean_difference": 0.06, "mean_absolute_difference_as_percent_of_the_mean_size": 12.4, "mean_absolute_difference_in_changes_between_members_as_percent_of_their_mean_size": 11.8}, "rev-vdW-DF2 against r²SCAN+rVV10": {"on_each_member's_sign": {"agree": 2, "disagree": 0}, "on_each_pair's_order": {"agree": 1, "disagree": 0}, "mean_difference": 0.185, "mean_absolute_difference_as_percent_of_the_mean_size": 38.1, "mean_absolute_difference_in_changes_between_members_as_percent_of_their_mean_size": 5.9}, "RPBE against r²SCAN+rVV10": {"on_each_member's_sign": {"agree": 2, "disagree": 0}, "on_each_pair's_order": {"agree": 1, "disagree": 0}, "mean_difference": 0.15, "mean_absolute_difference_as_percent_of_the_mean_size": 30.9, "mean_absolute_difference_in_changes_between_members_as_percent_of_their_mean_size": 35.3}, "ωB97M-V on a cluster against r²SCAN+rVV10": {"on_each_member's_sign": {"agree": 2, "disagree": 0}, "on_each_pair's_order": {"agree": 1, "disagree": 0}, "mean_difference": 0.235, "mean_absolute_difference_as_percent_of_the_mean_size": 48.5, "mean_absolute_difference_in_changes_between_members_as_percent_of_their_mean_size": 52.9}}}, {"quantity": "the largest rise on the whole way from the reactants to the products, any desorption included, in eV", "methods_and_checks": ["Plane-wave PAW DFT on slabs in the DFT code, with no zero-point terms. A learned potential proposed the structures, r²SCAN+rVV10 converged them, and any other method is a single point on those. This sort of step missed our check against measurements. Against 3 measured activation energies of hydrides' and HCl's sticking on Si(001) and Ge(001), with zero-point terms added and the lowest of our mechanisms for each, r²SCAN+rVV10 was off by 0.33 eV on average (98% of their mean size), and too low in each. On the same structures the error was 0.26 eV (77%) in HSE06-D3(BJ), 0.21 eV (62%) in rev-vdW-DF2, 0.19 eV (57%) in RPBE. An apparent activation energy of sticking is only a rough measure of the saddle's energy from the gas. RPBE has no dispersion term, so can put a state that dispersion binds, as it does a large adsorbed molecule, far too high. The methods' agreement is therefore also counted without it. A value “on a cluster” is a hybrid's on the slab, corrected to the named method on a cluster that is cut from it, and so isn't independent of that hybrid's."], "members": [{"member": "(001)-2×1, at the two atoms of one dimer (bare Ge and bare Ge)", "r²SCAN+rVV10": 0.4, "HSE06-D3(BJ)": 0.45, "rev-vdW-DF2": 0.59, "RPBE": 0.6, "ωB97M-V on a cluster": 0.68}, {"member": "(110), at two bonded surface atoms (bare Ge and bare Ge)", "r²SCAN+rVV10": 0.57, "CCSD(T) on a cluster": 0.73, "HSE06-D3(BJ)": 0.64, "rev-vdW-DF2": 0.75, "RPBE": 0.95, "ωB97M-V on a cluster": 0.76}], "agreement": {"margin": 0.03, "all methods but RPBE and ωB97M-V on a cluster and CCSD(T) on a cluster": {"on_each_member's_sign": {"agree": 2, "disagree": 0}, "on_each_pair's_order": {"agree": 1, "disagree": 0}}, "all methods": {"on_each_member's_sign": {"agree": 2, "disagree": 0}, "on_each_pair's_order": {"agree": 1, "disagree": 0}}, "HSE06-D3(BJ) against r²SCAN+rVV10": {"on_each_member's_sign": {"agree": 2, "disagree": 0}, "on_each_pair's_order": {"agree": 1, "disagree": 0}, "mean_difference": 0.06, "mean_absolute_difference_as_percent_of_the_mean_size": 12.4, "mean_absolute_difference_in_changes_between_members_as_percent_of_their_mean_size": 11.8}, "rev-vdW-DF2 against r²SCAN+rVV10": {"on_each_member's_sign": {"agree": 2, "disagree": 0}, "on_each_pair's_order": {"agree": 1, "disagree": 0}, "mean_difference": 0.185, "mean_absolute_difference_as_percent_of_the_mean_size": 38.1, "mean_absolute_difference_in_changes_between_members_as_percent_of_their_mean_size": 5.9}, "RPBE against r²SCAN+rVV10": {"on_each_member's_sign": {"agree": 2, "disagree": 0}, "on_each_pair's_order": {"agree": 1, "disagree": 0}, "mean_difference": 0.29, "mean_absolute_difference_as_percent_of_the_mean_size": 59.8, "mean_absolute_difference_in_changes_between_members_as_percent_of_their_mean_size": 105.9}, "ωB97M-V on a cluster against r²SCAN+rVV10": {"on_each_member's_sign": {"agree": 2, "disagree": 0}, "on_each_pair's_order": {"agree": 1, "disagree": 0}, "mean_difference": 0.235, "mean_absolute_difference_as_percent_of_the_mean_size": 48.5, "mean_absolute_difference_in_changes_between_members_as_percent_of_their_mean_size": 52.9}}}, {"quantity": "the saddle's energy from the gas, in eV", "methods_and_checks": ["Plane-wave PAW DFT on slabs in the DFT code, with no zero-point terms. A learned potential proposed the structures, r²SCAN+rVV10 converged them, and any other method is a single point on those. This sort of step missed our check against measurements. Against 3 measured activation energies of hydrides' and HCl's sticking on Si(001) and Ge(001), with zero-point terms added and the lowest of our mechanisms for each, r²SCAN+rVV10 was off by 0.33 eV on average (98% of their mean size), and too low in each. On the same structures the error was 0.26 eV (77%) in HSE06-D3(BJ), 0.21 eV (62%) in rev-vdW-DF2, 0.19 eV (57%) in RPBE. An apparent activation energy of sticking is only a rough measure of the saddle's energy from the gas. RPBE has no dispersion term, so can put a state that dispersion binds, as it does a large adsorbed molecule, far too high. The methods' agreement is therefore also counted without it. A value “on a cluster” is a hybrid's on the slab, corrected to the named method on a cluster that is cut from it, and so isn't independent of that hybrid's."], "members": [{"member": "(001)-2×1, at the two atoms of one dimer (bare Ge and bare Ge)", "r²SCAN+rVV10": 0.0, "HSE06-D3(BJ)": -0.05, "rev-vdW-DF2": 0.22, "RPBE": 0.6, "ωB97M-V on a cluster": 0.16}, {"member": "(110), at two bonded surface atoms (bare Ge and bare Ge)", "r²SCAN+rVV10": 0.21, "CCSD(T) on a cluster": 0.34, "HSE06-D3(BJ)": 0.14, "rev-vdW-DF2": 0.46, "RPBE": 0.95, "ωB97M-V on a cluster": 0.34}], "agreement": {"margin": 0.03, "all methods but RPBE and ωB97M-V on a cluster and CCSD(T) on a cluster": {"on_each_member's_sign": {"agree": 1, "disagree": 1}, "on_each_pair's_order": {"agree": 1, "disagree": 0}}, "all methods": {"on_each_member's_sign": {"agree": 1, "disagree": 1}, "on_each_pair's_order": {"agree": 1, "disagree": 0}}, "HSE06-D3(BJ) against r²SCAN+rVV10": {"on_each_member's_sign": {"agree": 1, "disagree": 0, "too_close_to_tell": 1}, "on_each_pair's_order": {"agree": 1, "disagree": 0}, "mean_difference": -0.06, "mean_absolute_difference_as_percent_of_the_mean_size": 57.1, "mean_absolute_difference_in_changes_between_members_as_percent_of_their_mean_size": 9.5}, "rev-vdW-DF2 against r²SCAN+rVV10": {"on_each_member's_sign": {"agree": 1, "disagree": 0, "too_close_to_tell": 1}, "on_each_pair's_order": {"agree": 1, "disagree": 0}, "mean_difference": 0.235, "mean_absolute_difference_as_percent_of_the_mean_size": 223.8, "mean_absolute_difference_in_changes_between_members_as_percent_of_their_mean_size": 14.3}, "RPBE against r²SCAN+rVV10": {"on_each_member's_sign": {"agree": 1, "disagree": 0, "too_close_to_tell": 1}, "on_each_pair's_order": {"agree": 1, "disagree": 0}, "mean_difference": 0.67, "mean_absolute_difference_as_percent_of_the_mean_size": 638.1, "mean_absolute_difference_in_changes_between_members_as_percent_of_their_mean_size": 66.7}, "ωB97M-V on a cluster against r²SCAN+rVV10": {"on_each_member's_sign": {"agree": 1, "disagree": 0, "too_close_to_tell": 1}, "on_each_pair's_order": {"agree": 1, "disagree": 0}, "mean_difference": 0.145, "mean_absolute_difference_as_percent_of_the_mean_size": 138.1, "mean_absolute_difference_in_changes_between_members_as_percent_of_their_mean_size": 14.3}}}, {"quantity": "the adsorption energy, in eV", "methods_and_checks": ["Plane-wave PAW DFT on slabs in the DFT code, with no zero-point terms. A learned potential proposed the structures, r²SCAN+rVV10 converged them, and any other method is a single point on those. This sort of step missed our check against measurements. Against 3 measured activation energies of hydrides' and HCl's sticking on Si(001) and Ge(001), with zero-point terms added and the lowest of our mechanisms for each, r²SCAN+rVV10 was off by 0.33 eV on average (98% of their mean size), and too low in each. On the same structures the error was 0.26 eV (77%) in HSE06-D3(BJ), 0.21 eV (62%) in rev-vdW-DF2, 0.19 eV (57%) in RPBE. An apparent activation energy of sticking is only a rough measure of the saddle's energy from the gas. RPBE has no dispersion term, so can put a state that dispersion binds, as it does a large adsorbed molecule, far too high. The methods' agreement is therefore also counted without it. A value “on a cluster” is a hybrid's on the slab, corrected to the named method on a cluster that is cut from it, and so isn't independent of that hybrid's."], "members": [{"member": "(001)-2×1, at the two atoms of one dimer (bare Ge and bare Ge)", "r²SCAN+rVV10": -0.4, "HSE06-D3(BJ)": -0.5, "rev-vdW-DF2": -0.37, "RPBE": 0.08, "ωB97M-V on a cluster": -0.52}, {"member": "(110), at two bonded surface atoms (bare Ge and bare Ge)", "r²SCAN+rVV10": -0.36, "CCSD(T) on a cluster": -0.38, "HSE06-D3(BJ)": -0.5, "rev-vdW-DF2": -0.29, "RPBE": 0.2, "ωB97M-V on a cluster": -0.43}], "agreement": {"margin": 0.03, "all methods but RPBE and ωB97M-V on a cluster and CCSD(T) on a cluster": {"on_each_member's_sign": {"agree": 2, "disagree": 0}, "on_each_pair's_order": {"agree": 0, "disagree": 0, "too_close_to_tell": 1}}, "all methods": {"on_each_member's_sign": {"agree": 0, "disagree": 2}, "on_each_pair's_order": {"agree": 0, "disagree": 0, "too_close_to_tell": 1}}, "HSE06-D3(BJ) against r²SCAN+rVV10": {"on_each_member's_sign": {"agree": 2, "disagree": 0}, "on_each_pair's_order": {"agree": 0, "disagree": 0, "too_close_to_tell": 1}, "mean_difference": -0.12, "mean_absolute_difference_as_percent_of_the_mean_size": 31.6, "mean_absolute_difference_in_changes_between_members_as_percent_of_their_mean_size": 100.0}, "rev-vdW-DF2 against r²SCAN+rVV10": {"on_each_member's_sign": {"agree": 2, "disagree": 0}, "on_each_pair's_order": {"agree": 1, "disagree": 0}, "mean_difference": 0.05, "mean_absolute_difference_as_percent_of_the_mean_size": 13.2, "mean_absolute_difference_in_changes_between_members_as_percent_of_their_mean_size": 100.0}, "RPBE against r²SCAN+rVV10": {"on_each_member's_sign": {"agree": 0, "disagree": 2}, "on_each_pair's_order": {"agree": 1, "disagree": 0}, "mean_difference": 0.52, "mean_absolute_difference_as_percent_of_the_mean_size": 136.8, "mean_absolute_difference_in_changes_between_members_as_percent_of_their_mean_size": 200.0}, "ωB97M-V on a cluster against r²SCAN+rVV10": {"on_each_member's_sign": {"agree": 2, "disagree": 0}, "on_each_pair's_order": {"agree": 1, "disagree": 0}, "mean_difference": -0.095, "mean_absolute_difference_as_percent_of_the_mean_size": 25.0, "mean_absolute_difference_in_changes_between_members_as_percent_of_their_mean_size": 125.0}}}, {"quantity": "the reaction energy, in eV", "methods_and_checks": ["Plane-wave PAW DFT on slabs in the DFT code, with no zero-point terms. A learned potential proposed the structures, r²SCAN+rVV10 converged them, and any other method is a single point on those. This sort of step missed our check against measurements. Against 3 measured activation energies of hydrides' and HCl's sticking on Si(001) and Ge(001), with zero-point terms added and the lowest of our mechanisms for each, r²SCAN+rVV10 was off by 0.33 eV on average (98% of their mean size), and too low in each. On the same structures the error was 0.26 eV (77%) in HSE06-D3(BJ), 0.21 eV (62%) in rev-vdW-DF2, 0.19 eV (57%) in RPBE. An apparent activation energy of sticking is only a rough measure of the saddle's energy from the gas. RPBE has no dispersion term, so can put a state that dispersion binds, as it does a large adsorbed molecule, far too high. The methods' agreement is therefore also counted without it. A value “on a cluster” is a hybrid's on the slab, corrected to the named method on a cluster that is cut from it, and so isn't independent of that hybrid's."], "members": [{"member": "(001)-2×1, at the two atoms of one dimer (bare Ge and bare Ge)", "r²SCAN+rVV10": -1.76, "HSE06-D3(BJ)": -1.87, "rev-vdW-DF2": -1.36, "RPBE": -0.95, "ωB97M-V on a cluster": -1.84}, {"member": "(110), at two bonded surface atoms (bare Ge and bare Ge)", "r²SCAN+rVV10": -1.69, "CCSD(T) on a cluster": -1.79, "HSE06-D3(BJ)": -1.84, "rev-vdW-DF2": -1.27, "RPBE": -0.74, "ωB97M-V on a cluster": -1.78}], "agreement": {"margin": 0.03, "all methods but RPBE and ωB97M-V on a cluster and CCSD(T) on a cluster": {"on_each_member's_sign": {"agree": 2, "disagree": 0}, "on_each_pair's_order": {"agree": 0, "disagree": 0, "too_close_to_tell": 1}}, "all methods": {"on_each_member's_sign": {"agree": 2, "disagree": 0}, "on_each_pair's_order": {"agree": 0, "disagree": 0, "too_close_to_tell": 1}}, "HSE06-D3(BJ) against r²SCAN+rVV10": {"on_each_member's_sign": {"agree": 2, "disagree": 0}, "on_each_pair's_order": {"agree": 0, "disagree": 0, "too_close_to_tell": 1}, "mean_difference": -0.13, "mean_absolute_difference_as_percent_of_the_mean_size": 7.5, "mean_absolute_difference_in_changes_between_members_as_percent_of_their_mean_size": 57.1}, "rev-vdW-DF2 against r²SCAN+rVV10": {"on_each_member's_sign": {"agree": 2, "disagree": 0}, "on_each_pair's_order": {"agree": 1, "disagree": 0}, "mean_difference": 0.41, "mean_absolute_difference_as_percent_of_the_mean_size": 23.8, "mean_absolute_difference_in_changes_between_members_as_percent_of_their_mean_size": 28.6}, "RPBE against r²SCAN+rVV10": {"on_each_member's_sign": {"agree": 2, "disagree": 0}, "on_each_pair's_order": {"agree": 1, "disagree": 0}, "mean_difference": 0.88, "mean_absolute_difference_as_percent_of_the_mean_size": 51.0, "mean_absolute_difference_in_changes_between_members_as_percent_of_their_mean_size": 200.0}, "ωB97M-V on a cluster against r²SCAN+rVV10": {"on_each_member's_sign": {"agree": 2, "disagree": 0}, "on_each_pair's_order": {"agree": 1, "disagree": 0}, "mean_difference": -0.085, "mean_absolute_difference_as_percent_of_the_mean_size": 4.9, "mean_absolute_difference_in_changes_between_members_as_percent_of_their_mean_size": 14.3}}}]}